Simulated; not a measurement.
{"formula": "Mn3N", "space_group": "Amm2", "property": "magnetic moments under pressure", "method": {"name": "r²SCAN, from cells of slightly less and more volume with the shape and atoms relaxed, at 0 K", "program": "dft", "known_error": "In our tests of r²SCAN on three strongly magnetic metals, the net moment's fall with pressure was within 12% of the measured one in two of them, but three times too small in YFe₂, and in 29 crystals whose d ln m/d ln V was 1 or more, another meta-GGA found no magnetic order in half, and typically differed by a factor of two in the rest."}, "notes": ["r²SCAN can give V, Cr or Mn moments that are too large, or that the real metal lacks, and may then make it far too soft. In one test, on ten metals in which a third or more of the atoms were of those elements and had at least 1 μB, three bulk moduli were 24 to 43% below the measured ones, and the rest within 18%.", "The remaining notes are on the crystal's structure and ground state.", "r²SCAN can give a metal moments that are too large, or that the real one lacks, and can choose the wrong order.", "r²SCAN's large moments on Mn made several metals' volumes over 5% too large in our tests."], "values": {"log_moment_slope_with_log_volume": 0.69, "hydrostatic_bulk_modulus_GPa": 102}, "structure": {"cell": {"a": 6.872, "b": 2.938, "c": 4.759}, "sites": [["Mn", "2a", 0, 0, 0], ["Mn", "4c", 0.3178, 0, 0.3898], ["N", "2b", 0.5, 0, 0.7201]], "relaxed_in": "r²SCAN", "starting_structure": "a calculated one from the Open Quantum Materials Database"}, "ground_state": {"method": "r²SCAN", "program": "dft", "energy_above_hull_meV_per_atom": 57, "magnetic_order": "antiferromagnetic"}, "notes_on_the_results": {"notes": ["With 2% less and more volume (steps of 0.02 in ln V), and the shape and atoms relaxed, in the same magnetic order, the pressure changes by +2.12 and −1.95 GPa, which is a bulk modulus of 102 GPa. Each 1% of volume changes a by 0.35%, b by 0.32% and c by 0.34%.", "The integral of the spin density's size, which is 2.93 μB per atom, changes by −1.41% when squeezed and by +1.36% when stretched, so d ln m/d ln V is 0.69.", "The remaining notes are on the crystal's structure and ground state.", "The crystal's relaxation began in space group P-6m2 with 4 atoms in the primitive cell, and didn't keep that symmetry."]}, "run_times": {"this_property": ["r²SCAN relaxation in a fixed cell, 6 runs (8 atoms, 972 k-points, spin-polarised): from 15 s (1 step) to 35 s (5 steps) on 16 vCPUs (AMD EPYC), summing to 2.4 min."]}}